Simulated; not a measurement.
{"formula": "Mg2Ge", "space_group": "Fm-3m", "property": "sound speeds, the Debye temperature, and rough estimates of the thermal conductivity", "method": {"name": "Christoffel's equation for sound, starting from the crystal as relaxed in r²SCAN+D4", "program": "dft", "run_in": "r²SCAN+D4", "by_quantity": ["Debye temperature, longitudinal speed of sound, transverse speed of sound: r²SCAN+D4, from the elastic constants"], "in_general": "The elastic constants, from strained cells in the ground state's own method, give the speeds and the Debye temperature. Cahill's model gives the conductivity of a glass, and Slack's formula a rough one for the crystal, with no scattering calculated and the anharmonicity guessed from Poisson's ratio. In our test on 51 measured crystals, with r²SCAN's elastic constants, Slack's was typically off by a factor of 2.6, either way. The ground state's own program gives the stresses. Our own scripts fit the elastic constants to them, and apply the published formulas."}, "structure": {"cell": {"a": 6.347}, "sites": [["Mg", "8c", 0.25, 0.25, 0.25], ["Ge", "4a", 0, 0, 0]], "relaxed_in": "r²SCAN+D4", "starting_structure": "a measured one from the Crystallography Open Database"}, "values": {"longitudinal_sound_speed_of_a_polycrystal_in_km/s": 6.29, "shear_sound_speed_of_a_polycrystal_in_km/s": 4.01, "Debye_mean_of_the_sound_speeds_in_km/s": 4.41, "highest_sound_speed_in_any_direction_in_km/s": 6.34, "lowest_sound_speed_in_any_direction_in_km/s": 3.97, "acoustic_impedance_of_a_polycrystal_in_MRayl": 19.8, "Debye_temperature_from_the_elastic_constants_in_K": 473, "least_lattice_thermal_conductivity_at_300_K_by_Cahill's_model_in_W/(m_K)": 0.91, "lattice_thermal_conductivity_at_300_K_by_Slack's_formula_in_W/(m_K)": 49.4}, "notes_on_the_results": {"notes": ["Sound, from the elastic constants by the DFT code's r²SCAN+D4: in a polycrystal 6.29 km/s lengthwise and 4.01 in shear, from a bulk modulus of 57.1 GPa, a shear modulus of 50.7 GPa and a density of 3.15 g/cm³. Its acoustic impedance is 19.8 MRayl.", "The three waves' speeds in km/s are 6.34, 3.97 and 3.97 along a. Over all directions they range from 3.97 to 6.34.", "Debye temperature: 473 K, from a mean speed of 4.41 km/s, which is over the single crystal's directions and weights the slowest waves most.", "Cahill's model gives 0.91 W/(m K) at 300 K for the conductivity that its lattice would have as a glass, which is roughly the least that it could have.", "Slack's formula gives 49 W/(m K) at 300 K, for 3 atoms in the primitive cell and a Grüneisen parameter of 1.14, which is only guessed from Poisson's ratio, 0.16. No scattering of phonons was calculated.", "A scan of these strained cells with the program dftd4 found no sharp step in D4."]}, "run_times": {"this_calculation": ["r²SCAN+D4 relaxation in a fixed cell for the elastic constants, 3 runs (3 atoms, 9×9×9 k-mesh): from 4 s (1 step) to 16 s (3 steps) on 4 vCPUs (Intel Xeon), summing to 31 s.", "dftd4, D4 dispersion coefficients under strain (3 atoms): 1 s on 4 vCPUs (Intel Xeon).", "Together these used 2.1 vCPU-minutes."]}}